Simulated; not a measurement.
{"formula": "AgNb4P2S20", "space_group": "C2/c", "property": "relaxed structure and formation energy", "method": {"name": "r²SCAN+rVV10", "program": "dft", "known_error": "On layered crystals in our tests, it missed measured formation enthalpies by 0.08 eV per atom and volumes by 1.9% on average. Its competing phases and elements may have used any of our builds. Put on one zero, their energies agreed within 0.13 meV per atom in nine of ten, but about one magnetic run in fifty ended in another state."}, "notes": ["A learned potential took the relaxation's first steps, and DFT finished it. No distortion of lower symmetry was looked for, except any that an order of spins or orbitals brings, so the crystal may be unstable against one.", "The hull is built from a list of measured and predicted phases of these elements, in the same method. Most of those were relaxed by a learned potential and then loosely by DFT, which in a few left the potential's cell as it was.", "In our tests the cohesive energies of 22 transition metals missed by 0.4 eV per atom on average, and a compound carries its elements' errors in proportion.", "The states at the Fermi level are averaged over about 0.1 eV.", "A label such as Nb1 counts that element's sites, in the structure's order.", "Our list of phases has no other structure of this formula, so none was compared."], "caution": "Some of these results are doubtful; see the notes after them.", "structure": {"cell": {"a": 24.586, "b": 7.541, "c": 13.011, "beta": 93.57}, "sites": [["Ag", "4a", 0, 0, 0], ["Nb", "8f", 0.1399, 0.4326, 0.2188], ["Nb", "8f", 0.1405, 0.4407, 0.503], ["P", "8f", 0.1017, 0.0977, 0.3595], ["S", "8f", 0.047, 0.0987, 0.8551], ["S", "8f", 0.0682, 0.3777, 0.6322], ["S", "8f", 0.0683, 0.3709, 0.0714], ["S", "8f", 0.0679, 0.3518, 0.3534], ["S", "8f", 0.1465, 0.0947, 0.2332], ["S", "8f", 0.1497, 0.1047, 0.4932], ["S", "8f", 0.1566, 0.3366, 0.8611], ["S", "8f", 0.2118, 0.4576, 0.3693], ["S", "8f", 0.2108, 0.3623, 0.0974], ["S", "8f", 0.2116, 0.3795, 0.6408]], "relaxed_in": "r²SCAN+rVV10", "before_relaxation": {"source": "a guess, made by putting other elements into another crystal's structure, and relaxing or resizing it with learned potentials", "space_group": "C2/c", "cell": {"a": 25.653, "b": 7.816, "c": 13.178, "beta": 92.25}, "sites": [["Ag", "4a", 0, 0, 0], ["Nb", "8f", 0.1391, 0.4372, 0.2207], ["Nb", "8f", 0.1394, 0.4438, 0.5105], ["P", "8f", 0.1027, 0.1132, 0.3656], ["S", "8f", 0.0494, 0.0759, 0.8584], ["S", "8f", 0.0689, 0.3829, 0.6369], ["S", "8f", 0.0696, 0.3735, 0.0814], ["S", "8f", 0.0716, 0.3601, 0.3615], ["S", "8f", 0.1453, 0.1096, 0.2386], ["S", "8f", 0.1468, 0.1171, 0.4978], ["S", "8f", 0.1557, 0.3422, 0.8652], ["S", "8f", 0.2064, 0.4555, 0.3709], ["S", "8f", 0.2082, 0.3689, 0.0982], ["S", "8f", 0.2091, 0.3831, 0.6425]]}}, "values": {"formation_energy_eV_per_atom": -0.675, "energy_above_hull_meV_per_atom": 0, "cohesive_energy_eV_per_atom": 4.34, "band_gap_eV": 0.0, "states_at_fermi_level_per_eV_per_atom": 0.12, "unenhanced_sommerfeld_coefficient_mJ_per_K2_per_mol_of_atoms": 0.28, "density_g_per_cm3": 3.26, "volume_Å3_per_atom": 22.29, "magnetic_order": "ferromagnetic", "kind_of_order_is_decided_in_this_method": false, "net_moment_μB_per_formula_unit": 1.0, "dimensions_of_bonding": 2, "is_polar": false, "nearest_neighbours_Å": {"P–S": 2.0, "S–S": 2.03, "Ag–S": 2.39, "Nb–S": 2.47}, "neighbours": {"Ag": "4 S (2 at 2.39 and 2 at 3.36 Å, the nearest two 180° apart) [AgS₄, flat, with angles of 73, 107 and 180°; 6 more S at 3.68 to 3.77 Å]", "Nb1 and Nb2": "8 S at 2.47 to 2.64 Å and 1 Nb at 2.97 Å", "P": "4 S at 2.00 to 2.09 Å", "S1": "1 P at 2.00 Å and 1 Ag at 2.39 Å (P–S–Ag 96°)", "S2, S7, S8, S9 and S10": "1 S at 2.03 to 2.06 Å and 2 Nb at 2.47 to 2.57 Å", "S3": "1 S at 2.05 Å, 2 Nb at 2.48 and 2.56 Å and 1 Ag at 3.36 Å", "S4": "1 P at 2.09 Å and 2 Nb at 2.64 Å", "S5 and S6": "1 P at 2.03 to 2.04 Å and 1 Nb at 2.55 to 2.56 Å (P–S–Nb 91°)"}, "shortest_distances_of_other_pairs_Å": {"Ag–P": 3.27}, "lowest_mixture_of_other_formulas": [{"formula": "AgNb2PS10", "space_group": "C2/c", "share_of_atoms": 0.518, "formation_energy_eV_per_atom": -0.661, "structure_is_from": "the Materials Project"}, {"formula": "Nb2PS10", "space_group": "P2_12_12", "share_of_atoms": 0.481, "formation_energy_eV_per_atom": -0.686, "structure_is_from": "the Materials Project"}], "energy_above_that_mixture_meV_per_atom": -2}, "notes_on_the_results": {"notes": ["Through its 4 S, Ag shares corners with 4 Nb and 2 P. Through its 8 S, each Nb shares faces with 2 Nb, an edge with 1 P, and a corner with 1 Ag. Through its 4 S, P shares edges with 2 Nb, and a corner with 1 Ag.", "The strongest bonds, judged by their lengths, form layers, and the shortest contact between those is S–S at 3.17 Å.", "The formation energy is relative to fcc Ag, bcc Nb, black P (measured enthalpies usually start from red P or else from white P, which lies higher) and orthorhombic S₈.", "The relaxed crystal is itself among the listed phases, one built by analogy with a form of AuNb₄P₂S₂₀.", "The magnetic order is undecided, since a rougher run with opposed spins, which are slight within the atomic spheres, ended near or below parallel spins and wasn't followed up. DFT often gives a metal weak moments that the real one lacks, so this one's may not be real.", "Any gap is under 0.05 eV. Its Fermi level lies about 0.3 eV below a gap of about 1.3 eV, with 2 holes between them for every 54 atoms."]}, "run_times": {"relaxation_and_ground_state": ["The learned potential PET-MAD, first guess at the structure, which DFT may not use (54 atoms): 14 s on 4 vCPUs (AMD EPYC).", "r²SCAN+rVV10 single point, 12 runs: from 15 s (54 atoms, 30 k-points, light settings) to 94 s (108 atoms, 18 k-points, spin-polarised, light settings) on 16 vCPUs (AMD EPYC), summing to 8.8 min.", "r²SCAN+rVV10 relaxation, 5 runs (54 atoms): from 59 s (36 k-points, 8 steps) to 2.6 min (36 k-points, spin-polarised, 9 steps) on 16 vCPUs (AMD EPYC), summing to 8.3 min.", "r²SCAN+rVV10 single point with band energies, 2 runs (54 atoms, 80 k-points, spin-polarised): 1.8 min (bands at 28 k-points) and 1.9 min (bands at 85 k-points) on 16 vCPUs (AMD EPYC).", "Together these used 5.5 vCPU-hours."]}}